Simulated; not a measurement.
{"formula": "AlSiSe3", "space_group": "P-31m", "property": "self-trapping of a carrier as a small polaron", "of": {"carrier": "hole"}, "method": {"name": "r²SCAN+rVV10 supercell at one k-point, searched from several distortions in PBEsol, with the carrier's self-interaction avoided by taking its energy from an orbital of the distorted, neutral cell and its forces from a run with a twentieth of it", "program": "VASP 6.6.1, with our DFT code for the permittivities", "known_error": "In 34 cases in oxides and halides, of which only three were free holes, it agreed with measurement on whether a carrier traps itself."}, "notes": ["A starting distortion around a single atom was calculated for Se and Si, and for no other element.", "The remaining notes are on the crystal's structure and ground state.", "The gap in r²SCAN+rVV10 is typically 20 to 30% too narrow, by our tests."], "values": {"trapping_energy_eV": 0.0}, "structure": {"cell": {"a": 6.278, "c": 6.681}, "sites": [["Al", "2c", "1/3", "2/3", 0], ["Si", "2e", 0, 0, 0.1672], ["Se", "6k", 0.3541, 0, 0.2447]], "relaxed_in": "r²SCAN+rVV10", "starting_structure": "a calculated one, made by putting other elements into a structure from the Materials Project or the Crystallography Open Database and relaxing it with the learned potential PET-OMat"}, "ground_state": {"method": "r²SCAN+rVV10", "program": "our DFT code", "energy_above_hull_meV_per_atom": 1, "magnetic_order": "none"}, "notes_on_the_results": {"notes": ["The supercell has 60 atoms, and its images lie 10.9 Å apart. In that cell, at one mean-value k-point, away from Γ, VASP relaxed five starting distortions with PBEsol, in which none bound the hole, and then the likeliest of them with r²SCAN+rVV10. In r²SCAN+rVV10, at that k-point, the undistorted cell's highest filled orbital is 79% on Se and 19% on Si, counting only what lies within spheres about the atoms.", "No self-trapped hole was found. From the likeliest starting structure it spread too far to count as localised in both functionals, even when the forces that it exerts on the atoms were artificially increased. So the trapping energy is given as 0. A large polaron, wider than the cell, isn't ruled out."]}, "run_times": {"this_property": ["Our DFT code, r²SCAN single point, 2 runs (10 atoms): 6 s (4×4×4 k-mesh) and 8 s (192 k-points) on 4 vCPUs.", "Our DFT code, r²SCAN single point with band energies, 3 runs (10 atoms, 4×4×4 k-mesh): from 7 s (bands at 36 k-points) to 23 s (bands at 54 k-points) on 4 vCPUs, summing to 46 s.", "Our DFT code, r²SCAN DFPT Γ-point phonons, permittivity and Born charges with their ground state (10 atoms, 81 k-points, 375-point k-mesh for the density and further k-points of its own for the field's response): 44 s on 16 vCPUs (AMD EPYC).", "pydefect, finite-size charge corrections, 2 runs: 3 s each on 4 vCPUs (Intel Xeon)."]}}